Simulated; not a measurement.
{"formula": "MgSO4", "space_group": "Cmcm", "property": "point defect", "of": {"defect": "interstitial O"}, "method": {"name": "DD-RSH-CAM supercell at one k-point, with the atoms held where r²SCAN left them after a search in PBEsol, and corrected for its size", "program": "VASP 6.6.1, with our DFT code for the band gap and the permittivities, and pydefect 0.10.1 for the correction", "known_error": "This sort of defect wasn't checked systematically, but donors' levels deeper than 0.1 eV were 0.4 eV from measured ones on average, and anion vacancies' 0.2 eV."}, "notes": ["Charges from +2 to −2 were calculated, in a supercell of 96 atoms whose images lie 10.4 Å apart. There, at one mean-value k-point, away from Γ, VASP relaxed 16 defect structures with PBEsol, and then, with r²SCAN, the best at each charge that the defect held. A relaxation stops, often at its first step in the second functional, once it is predicted to gain under 4 meV more in the first or 8 meV in the second, and that gain is counted. One that runs out of steps may have up to 50 meV left. The size correction (after Kumagai and Oba) uses a static permittivity of 5.0 to 8.6 by axis.", "Each charge's spin was chosen in PBEsol, at a k-point that splits degenerate levels, so a higher one may be the true one. Only its likeliest places were calculated, so a lower one may have been missed. Only the nearest neighbours are listed, so longer bonds may be left out.", "In our tests on nine oxides of Zn, Cd or main-group metals, DD-RSH-CAM's gap was always wider than the measured one, by 0.7 eV on average. So this gap may be too wide, and levels may lie nearer one edge or both than is given.", "The remaining notes are on the crystal's structure and ground state.", "The gap in r²SCAN is typically 20 to 30% too narrow, by our tests."], "caution": "Some of these results are doubtful; see the notes after them.", "values": {"host_band_gap_eV": 10.7, "stable_charges": [1, 0, -2], "transition_levels": [{"charges": "+1/0", "above_valence_band_eV": 2.98, "below_conduction_band_eV": 7.73}, {"charges": "0/-2", "above_valence_band_eV": 6.22, "below_conduction_band_eV": 4.48}]}, "structure": {"cell": {"a": 5.184, "b": 7.899, "c": 6.464}, "sites": [["Mg", "4a", 0, 0, 0], ["S", "4c", 0, 0.351, 0.25], ["O", "8f", 0, 0.2493, 0.0621], ["O", "8g", 0.2346, 0.4622, 0.25]], "relaxed_in": "r²SCAN", "starting_structure": "a measured one from the Crystallography Open Database"}, "ground_state": {"method": "r²SCAN", "program": "our DFT code", "energy_above_hull_meV_per_atom": 0, "magnetic_order": "none"}, "notes_on_the_results": {"notes": ["VASP then ran DD-RSH-CAM on five of the defect's structures and on the perfect cell, with the atoms held. Those are the states that were stable in r²SCAN or might become so, and the hybrid hasn't tested any other charge. The valence-band top is the perfect cell's highest level, moved by r²SCAN's step from its k-point to the true top, and the gap of 10.7 eV is DD-RSH-CAM's by our DFT code. DD-RSH-CAM's share of exact exchange falls from 100% at short range to 40% at long range, which is the inverse of the crystal's electronic permittivity, and is half way between at 0.3 Å.", "As the Fermi level rises through the gap, the defect's charge goes from +1 to 0, then −2. (+1/0) lies 2.98 eV above the valence-band top and 7.73 eV below the conduction-band bottom. (0/−2) lies 6.22 eV above the valence-band top and 4.48 eV below the conduction-band bottom. It takes more than one electron at once (negative U), and there the charge −1 lies 0.90 eV higher.", "Counting from the valence-band top, the study from r²SCAN's energies, in HSE06's gap of 7.8 eV, has (+1/0) at 1.36 eV; (0/−2) at 4.31 eV. That puts (+1/0) 6.43 eV and (0/−2) 3.48 eV below HSE06's conduction-band bottom.", "At a charge of −2, it has 1 S at 1.67 Å and 2 Mg at 1.99 Å, and one O atom has moved 1.0 Å away from it. At a charge of 0, it has 1 O at 1.45 Å and 1 S at 1.55 Å. At a charge of +1, with one unpaired electron and 84% of the atoms' spin on one O, it has 1 O at 1.34 Å.", "At a charge of 0, DD-RSH-CAM leaves a force of 2.4 eV/Å, net of any in the perfect cell, on an atom, so that state might gain up to some tenths of an eV by relaxing."]}, "run_times": {"this_property": ["Our DFT code, r²SCAN DFPT permittivity and Born charges with their ground state (12 atoms, 72 k-points, further k-points of its own for the field's response): 6 s on 16 vCPUs (AMD EPYC).", "Our DFT code, RPA@r²SCAN dielectric matrix at one q-point with its ground state (12 atoms, 4 k-points, 1,188 empty bands, 150 eV screening cutoff): 15 s on 16 vCPUs (AMD EPYC).", "Our DFT code, DD-RSH-CAM single point (12 atoms, 48 k-points): 15 s on 16 vCPUs (AMD EPYC).", "Our DFT code, DD-RSH-CAM's screened stand-in single point with band energies (12 atoms, 48 k-points, bands at 1 k-point): 18 s on 16 vCPUs (AMD EPYC).", "Our DFT code, r²SCAN single point (12 atoms, 72 k-points): 6 s on 4 vCPUs (AMD EPYC).", "Our DFT code, HSE06 single point with band energies (12 atoms, 48 k-points, bands at 1 k-point): 16 s on 16 vCPUs (AMD EPYC).", "Our DFT code, r²SCAN single point with band energies (12 atoms, 180 k-points, bands at 4 k-points): 10 s on 4 vCPUs (AMD EPYC).", "Our DFT code, r²SCAN DFPT Γ-point phonons, permittivity and Born charges with their ground state (12 atoms, 72 k-points, further k-points of its own for the field's response): 17 s on 16 vCPUs (AMD EPYC).", "pydefect, finite-size charge corrections, 19 runs: 2 to 4 s each on 4 vCPUs, summing to 50 s.", "Its runs, timed or not, include those on the perfect crystal, and the semilocal search for the defect's structures."]}}